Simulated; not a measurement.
{"formula": "Mg3IrZn8", "space_group": "R3m", "property": "orbital make-up of the electronic states", "method": {"name": "r²SCAN, with Löwdin's projections of the states", "program": "our DFT code", "known_error": "In our tests on 61 crystals, our DFT code and VASP agreed within 0.05 eV on a centre and 1 point on a share nine times in ten, but another choice of orbitals often changes a share by 10 to 60% of itself, and typically moves a centre by 0.1 eV, or by 0.3 for an early metal's d and 0.7 for a metal's p."}, "notes": ["Our DFT code projects the states on free atoms' orbitals, made orthogonal by Löwdin's method, and our own script averages over energy, so counts and shares are approximate.", "A shell's centre is the mean energy of the middle 80% of its filled states, over all its element's atoms, and its marks are the means around their 10% and 90% points. Its count includes its share of the bonds, so a formally empty shell has one too.", "In our tests against measurement (in arXiv:1505.05245 and arXiv:2007.11150), r²SCAN put the d states of Zn and Cd 1.6 to 3.2 eV too high.", "Energies are from the Fermi level, and states are counted down to −12 eV, or −17 for Zn 3d. A shell may have gaps between its marks, so its centre is a mean and needn't be a level. Weight in a distant band can pull a mark far out, and the centre too.", "Densities of states are of both spins, and are converged to about 5%, except beside narrow peaks and in dips. Those at the Fermi level are averaged over about 0.1 eV, so beside a steep edge they take in its tail.", "These states are calculated without spin–orbit coupling, which would split Ir 5d."], "caution": "Some of these results are doubtful; see the notes after them.", "structure": {"cell": {"a": 5.017, "c": 24.67}, "sites": [["Mg", "3a", 0, 0, 0], ["Mg", "3a", 0, 0, 0.1295], ["Mg", "3a", 0, 0, 0.513], ["Ir", "3a", 0, 0, 0.63], ["Zn", "3a", 0, 0, 0.3169], ["Zn", "3a", 0, 0, 0.8165], ["Zn", "9b", 0.1664, 0.8336, 0.9027], ["Zn", "9b", 0.1689, 0.8311, 0.3978]], "relaxed_in": "r²SCAN", "starting_structure": "a calculated one from the Alexandria database"}, "values": {"filled_shells": {"Ir 5d": {"electrons_per_atom": 8.6, "centre_eV": -2.37, "lower_mark_eV": -4.3, "upper_mark_eV": -1.2}, "Zn 3d": {"electrons_per_atom": 10.0, "centre_eV": -8.08, "lower_mark_eV": -8.8, "upper_mark_eV": -7.5}}, "states_at_the_fermi_level_per_eV_per_atom": 0.22, "mean_states_per_eV_per_atom_in_ranges_from_the_fermi_level": {"−1.5 to 0 eV": 0.3, "−0.3 to 0 eV": 0.18, "0 to 0.3 eV": 0.25, "0 to 1.5 eV": 0.25}, "shares_at_the_fermi_level_percent": {"Ir 5d": 16, "Zn 3d": 2, "the rest": 83}, "states_at_the_fermi_level_per_eV_per_atom_of_its_element": {"Ir 5d": 0.42, "Zn 3d": 0.006}}, "ground_state": {"method": "r²SCAN", "program": "our DFT code", "energy_above_hull_meV_per_atom": 58, "magnetic_order": "none"}, "notes_on_the_results": {"notes": ["Within 1.5 eV of the Fermi level the density of states, per eV and atom and averaged over about 0.1 eV, is highest (0.51) at the lower end of that range. Within 1.5 eV of the Fermi level it is lowest (0.15) at −0.30 eV.", "The rest of the states lies in shells that aren't named, such as most elements' outer s, or in no orbital, as between the atoms. At the Fermi level it is so large that the named shells are a poor description. Most metals' empty p shells aren't projected on, so their neighbours' counts and shares take in part of that weight."]}, "run_times": {"this_property": ["Our DFT code, r²SCAN single point with density of states (12 atoms, 8×8×8 k-mesh, 15×15×15 k-mesh for the density of states): 29 s on 16 vCPUs (AMD EPYC)."]}}